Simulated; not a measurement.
{"formula": "Mg2NiPd", "space_group": "P4/mmm", "property": "relaxed structure and formation energy", "method": {"name": "r²SCAN", "program": "dft", "known_error": "On magnetic metals in our tests, it missed measured formation enthalpies by 0.08 eV per atom and volumes by 2% on average. Its competing phases and elements may have used any of our builds. Put on one zero, their energies agreed within 0.13 meV per atom in nine of ten, but about one magnetic run in fifty ended in another state."}, "notes": ["A learned potential took the relaxation's first steps, and DFT finished it. No distortion of lower symmetry was looked for, except any that an order of spins or orbitals brings, so the crystal may be unstable against one.", "The hull is built from a list of measured and predicted phases of these elements, in the same method. Most of those were relaxed by a learned potential and then loosely by DFT, which in a few left the potential's cell as it was.", "In our tests the cohesive energies of 22 transition metals missed by 0.4 eV per atom on average, and a compound carries its elements' errors in proportion.", "The states at the Fermi level are averaged over about 0.1 eV.", "The formation energy is relative to hcp Mg, ferromagnetic fcc Ni and fcc Pd (ferromagnetic in r²SCAN, unlike the real metal; the moments lower that metal by about 10 meV per Pd atom)."], "caution": "Some of these results are doubtful; see the notes after them.", "values": {"formation_energy_eV_per_atom": -0.396, "energy_above_hull_meV_per_atom": 44, "cohesive_energy_eV_per_atom": 3.44, "band_gap_eV": 0.0, "states_at_fermi_level_per_eV_per_atom": 0.34, "unenhanced_sommerfeld_coefficient_mJ_per_K2_per_mol_of_atoms": 0.79, "density_g_per_cm3": 6.02, "volume_Å3_per_atom": 14.75, "magnetic_order": "ferromagnetic", "kind_of_order_is_decided_in_this_method": false, "net_moment_μB_per_formula_unit": 0.33, "dimensions_of_bonding": 3, "is_polar": false, "nearest_neighbours_Å": {"Mg–Ni": 2.64, "Mg–Pd": 2.71}, "neighbours": {"Mg": "4 Ni at 2.64 Å, 4 Pd at 2.71 Å and 5 Mg (1 at 2.97 and 4 at 3.09 Å)", "Ni": "8 Mg at 2.64 Å, 4 Ni at 3.09 Å and 2 Pd at 3.10 Å", "Pd": "8 Mg at 2.71 Å, 4 Pd at 3.09 Å and 2 Ni at 3.10 Å"}, "lowest_mixture_of_other_formulas": [{"formula": "MgNi2", "space_group": "P6_3/mmc", "share_of_atoms": 0.375, "formation_energy_eV_per_atom": -0.167, "structure_is_from": "the Materials Project"}, {"formula": "Mg2Pd", "space_group": "Fd-3m", "share_of_atoms": 0.375, "formation_energy_eV_per_atom": -0.528, "structure_is_from": "the Materials Project"}, {"formula": "MgPd", "space_group": "Pm-3m", "share_of_atoms": 0.25, "formation_energy_eV_per_atom": -0.717, "structure_is_from": "the Materials Project"}], "energy_above_that_mixture_meV_per_atom": 44}, "structure": {"cell": {"a": 3.087, "c": 6.191}, "sites": [["Mg", "2g", 0, 0, 0.2403], ["Ni", "1c", 0.5, 0.5, 0], ["Pd", "1d", 0.5, 0.5, 0.5]], "relaxed_in": "r²SCAN", "before_relaxation": {"source": "a calculated one from the Alexandria database", "space_group": "P4/mmm", "cell": {"a": 3.071, "c": 6.438}, "sites": [["Mg", "2g", 0, 0, 0.2385], ["Ni", "1c", 0.5, 0.5, 0], ["Pd", "1d", 0.5, 0.5, 0.5]]}}, "notes_on_the_results": {"notes": ["Another structure of this formula, one built by analogy with a form of Mg₂PdPt, in space group Fm-3m, lies 12 meV per atom above the crystal.", "The magnetic order is undecided, since the lowest states are too close to rank with confidence. DFT often gives a metal weak moments that the real one lacks, so this one's may not be real."]}, "run_times": {"relaxation_and_ground_state": ["The learned potential PET-OMat, first guess at the structure, which DFT may not use (4 atoms): 7 s on 4 vCPUs (Intel Xeon).", "r²SCAN single point, 8 runs: from 4 s (4 atoms, 144 k-points, spin-polarised) to 28 s (8 atoms, 256 k-points, spin-polarised, light settings) on 4 vCPUs, summing to 2.5 min.", "r²SCAN single point (8 atoms, 1,936 k-points, spin-polarised): 23 s on 16 vCPUs (Intel Xeon).", "r²SCAN relaxation (4 atoms, 576 k-points, spin-polarised, 5 steps): 12 s on 4 vCPUs (AMD EPYC).", "r²SCAN relaxation, 2 runs (4 atoms, spin-polarised): 27 s (3,872 k-points, 10 steps) and 35 s (3,388 k-points, 11 steps) on 16 vCPUs.", "r²SCAN single point with band energies (4 atoms, 3,872 k-points, bands at 325 k-points, spin-polarised): 16 s on 16 vCPUs (Intel Xeon).", "Together these used 38 vCPU-minutes."]}}